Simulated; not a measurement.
{"formula": "K2CrSnBr6", "space_group": "P2_1/c", "property": "Mössbauer parameters", "of": {"nucleus": "119Sn"}, "method": {"name": "r²SCAN+rVV10", "program": "dft", "known_error": "In our tests its isomer shifts missed 27 measured ones by 0.12 mm/s on average, and its splittings were typically a quarter off, and too large for tin(II)."}, "notes": ["The parameters are for atoms at rest. Velocities are for the γ ray of 23.87 keV. They are calculated without the U, on the structure and in the magnetic order that r²SCAN+U+rVV10 gave. The splitting has the sign of eQVzz, for the excited level's tabulated quadrupole moment Q of −132 mb (Stone, IAEA, INDC(NDS)-0833, 2021).", "The hyperfine field rests on the calculated magnetic order, leaves out its orbital and dipolar parts, and isn't given as a value. At Sb in Pd₂MnSb it was 15% too large (Phys. Rev. C 13, OSTI 7362589).", "The isomer shift is against CaSnO₃ or SnO₂, from the density at the nucleus by a straight line that is fitted to the measured shifts of 27 sites. How well it ranks similar crystals hasn't been tested.", "Spin–orbit coupling is left out, which can move the gradients at and beside Sn. In our tests it moved some heavy elements' by next to nothing, and Bi's in Bi₂Se₃ by over half.", "The gradients are those of the magnetic state, whose order, uneven filling of the orbitals or slight distortion can give a site a gradient or an asymmetry that the structure's symmetry forbids.", "The remaining notes are on the crystal's structure and ground state.", "In our tests on five chlorides and bromides, the gap in r²SCAN with a U was up to 1.5 eV too narrow.", "r²SCAN+U+rVV10 can choose the wrong magnetic order, or give one to a crystal that really has none."], "caution": "The crystal's structure or ground state is in some doubt; see the notes after the results.", "values": {"sites": {"Sn": {"isomer_shift_mm_per_s": 4.15, "quadrupole_splitting_mm_per_s": 0.5, "Vzz_1e21_V_per_m2": -5.78, "asymmetry": 0.53, "Vzz_axis": "towards a neighbouring Br", "contact_hyperfine_field_T": null}}}, "structure": {"cell": {"a": 7.367, "b": 7.975, "c": 12.963, "beta": 125.85}, "sites": [["K", "4e", 0.2162, 0.0903, 0.7512], ["Cr", "2a", 0, 0, 0], ["Sn", "2d", 0.5, 0, 0.5], ["Br", "4e", 0.1211, 0.1995, 0.4461], ["Br", "4e", 0.2531, 0.6801, 0.4521], ["Br", "4e", 0.3408, 0.0234, 0.2311]], "relaxed_in": "r²SCAN+U+rVV10 (U = 1 eV on Cr)", "starting_structure": "a calculated one from the Alexandria database"}, "ground_state": {"method": "r²SCAN+U+rVV10", "program": "dft", "energy_above_hull_meV_per_atom": 29, "magnetic_order": "ferromagnetic", "kind_of_order_is_decided_in_this_method": false}, "notes_on_the_results": {"notes": ["At Sn the calculation gives a contact hyperfine field of −22.6 T, counted as positive along the crystal's net spin moment.", "By Löwdin's projections, Sn's valence shell holds 1.93 s and 1.48 p electrons, of which the p orbital along the axis of Vzz holds 0.53 electrons, and the two across it 0.48 each on average. These counts move charge from anions to cations, so they compare only between sites with like neighbours, and to about 0.03 electron. In our tests an imbalance of under 0.2 electron followed the gradient poorly. In a few test crystals an s electron was worth about +3.6 mm/s of shift, and a p electron −0.4.", "The remaining notes are on the crystal's structure and ground state.", "The magnetic order is undecided, since the lowest states are too close to rank with confidence. The spins lie 7.4 Å or more apart and hardly couple, so they would be paramagnetic at all but the lowest temperatures.", "The gap depends on the order: in r²SCAN+U+rVV10 and on the same k-points, another state, with opposed spins and no net moment, has a gap that is 0.22 eV wider.", "The electrons with a U may settle in several states, and this is the lowest that a search found in this cell."]}, "run_times": {"this_property": ["r²SCAN+rVV10 single point, 3 runs (20 atoms, spin-polarised): from 40 s (18 k-points) to 65 s (72 k-points) on 16 vCPUs (Intel Xeon), summing to 2.5 min.", "r²SCAN+rVV10 single point with electric field gradients (20 atoms, 72 k-points, spin-polarised): 57 s on 16 vCPUs (Intel Xeon).", "Together these used 55 vCPU-minutes."]}}